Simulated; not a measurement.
{"formula": "BaEuCu2Se2F2", "space_group": "P4mm", "property": "effective masses", "method": {"name": "r²SCAN without spin–orbit coupling or phonons, as the bare bands' conductivity masses, averaged over each edge's carriers at 300 K", "program": "The DFT code and BoltzTraP2 26.3.1", "known_error": "We have no test on magnets or on bands as narrow as its holes', whose masses depend strongly on the functional, and whose real carriers often hop as small polarons."}, "notes": ["A carrier's mass is the harmonic mean over directions.", "The distance to the next band is the least at one k-point, among the states within 0.1 eV of the edge.", "A density-of-states mass is that of one band with both spins which would hold as many carriers.", "Spin–orbit coupling on its heavy atoms can change the masses markedly.", "The moments are held in their order, which a real crystal may have lost at 300 K. Another order, even of nearly the same energy, can halve or double a heavy mass.", "Values are capped at 50 mₑ. A heavier mass is only rough, and the interpolation's noise can make it far too light.", "r²SCAN puts europium's filled 4f states too high, so the holes here may be theirs where a real crystal's aren't.", "The remaining notes are on the crystal's structure and ground state.", "r²SCAN can make the volume of a compound of divalent Eu 5% too small.", "r²SCAN puts europium's filled 4f states too high, so the real gap may be much wider than r²SCAN's.", "r²SCAN can choose the wrong magnetic order, or give one to a crystal that really has none."], "caution": "Some of these results are doubtful; see the notes after them.", "structure": {"cell": {"a": 4.117, "c": 8.992}, "sites": [["Ba", "1a", 0, 0, 0], ["Eu", "1b", 0.5, 0.5, 0.3376], ["Cu", "2c", 0.5, 0, 0.655], ["Se", "1a", 0, 0, 0.4964], ["Se", "1b", 0.5, 0.5, 0.8181], ["F", "2c", 0.5, 0, 0.1816]], "relaxed_in": "r²SCAN", "starting_structure": "a calculated one from the Open Quantum Materials Database"}, "values": {"electron_mass_mₑ": 0.32, "electron_masses_by_direction_mₑ": {"in the ab plane": 0.28, "along c": 0.47}, "electron_density_of_states_mass_mₑ": 0.2, "effective_density_of_conduction_states_at_300_K_per_cm3": 2.3e+18, "conduction_bottom_at": "Γ", "distance_to_the_next_conduction_band_of_its_spin_eV": 0.11, "distance_to_the_conduction_bottom_of_the_other_spin_eV": 0.2, "hole_mass_mₑ": "over 50", "hole_masses_by_direction_mₑ": {"in the ab plane": "over 50", "along c": "over 50"}, "hole_density_of_states_mass_mₑ": 26, "effective_density_of_valence_states_at_300_K_per_cm3": 3.3e+21, "valence_top_at": "A", "distance_to_the_next_valence_band_of_its_spin_eV": 0.0, "distance_to_the_valence_top_of_the_other_spin_eV": 1.3}, "ground_state": {"method": "r²SCAN", "program": "dft", "energy_above_hull_meV_per_atom": 30, "magnetic_order": "ferromagnetic", "kind_of_order_is_decided_in_this_method": false}, "notes_on_the_results": {"notes": ["Holes, whose edge lies at A: 53 mₑ in the ab plane and 1700 along c, with a harmonic mean of 79. Their density-of-states mass, that of one band with both spins which would hold as many carriers as all their valleys do, is 25.9 mₑ. At the edge's own wavevector, the next band of its spin lies 0.10 eV lower. Among the states within 0.1 eV of the edge, that vertical distance falls to zero. The other spin's edge lies about 1.30 eV lower.", "HSE06 puts the valence top at Z, so the holes' masses may differ from these.", "The gap of these bands, 0.42 eV, is well under HSE06's, 2.21, so a light band's mass is probably too light.", "The remaining notes are on the crystal's structure and ground state.", "The magnetic order is undecided, since the lowest states are too close to rank with confidence.", "The gap depends on the order: in r²SCAN and on the same k-points, another state, with opposed spins and no net moment, has a gap that is 0.15 eV wider."]}, "run_times": {"this_property": ["r²SCAN single point with band energies, 3 runs (8 atoms, 300 k-points, spin-polarised): from 39 s (bands at 1 k-point) to 72 s (bands at 46 k-points) on 4 vCPUs (Intel Xeon), summing to 3.0 min.", "r²SCAN single point with band energies, 4 runs (8 atoms, 300 k-points, spin-polarised): from 11 s (bands at 80 k-points) to 63 s (bands at 320 k-points) on 16 vCPUs, summing to 1.7 min.", "BoltzTraP2, band interpolation and Boltzmann transport (8 atoms, 11 bands, 206 irreducible k-points): 14 s on 4 vCPUs (AMD EPYC).", "Together these used 40 vCPU-minutes."]}}